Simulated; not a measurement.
{"material": "amorphous GeO₂", "defect": "Zr in place of Ge", "method": "These results are calculated by density functional theory, in the hybrid HSE06 unless a key names another functional. The film is modelled by 6 periodic cells, with no surface, which were chosen from 11 for a low energy and a wide gap. First the learned potential PET-MAD-S 1.6 quenched them from the melt at about 60 K/ps, with springs to keep hot anions from pairing. r²SCAN then aged each by keeping whichever of over 100 local disturbances lowered it, and r²SCAN+rVV10 relaxed it to zero stress. Plain r²SCAN then relaxed its atoms once more. Each site is a random Ge atom of a cell. The film only relaxes about the defect, and isn't melted or annealed with it, so an impurity that was there during growth may be bonded otherwise. Our plane-wave PAW DFT code relaxed each charge at fixed volume and spin, first in r²SCAN (500 eV) from distorted starts and from the neighbouring charges' structures, and then in HSE06 (450 eV) from the best of those, at the k-point (¼, ¼, ¼), with Γ too for the band edges. Spin–orbit coupling and zero-point motion are left out. Charged cells have Kumagai and Oba's correction, and vertical levels that of Gake et al., both in our own code, with the film's dielectric constants from perturbation theory in r²SCAN, at Γ in one to three of its cells.", "known_error": "In our tests, mostly on vacancies, H and main-group guests in oxides and nitrides, a site's thermodynamic level in HSE06 moved by 0.05 eV in VASP at the same structures (root mean square), by 0.2 in a cell four times as large, and by 0.2 with 60% more starts, which moved a mean of six sites by 0.1. Most hardly moved, and a few by 1 eV or more. Those starts moved HSE06's vertical levels by 0.4 eV, and formation energies in both HSE06 and r²SCAN by 0.2, apart from two sites in Si₃N₄. Where we compared them, HSE06's gaps of such cells lay from about 1.5 eV under measured ones (SiO₂ and AlN) to about 1 over (Nb₂O₅), so whether a level near an edge is in a real film's gap isn't settled.", "check_against_measurements": "In HSE06, eleven vertical levels in amorphous oxides were 0.9 eV from measured absorption, photoemission and detrapping energies (root mean square), which misses our bar of 0.6, though an absorption also has the attraction that these leave out. The error in a change was 1.2 eV, against 2.1 for predicting none. HSE06's thermodynamic levels in two silicate glasses failed against redox potentials in melts: under 80% of pairs were in order, and changes were worse than predicting none. A melt compensates each charge and these cells don't, and the errors follow the defect's charge, by about 1 eV for each unit.", "definitions": "A level is the Fermi level at which two relaxed charges are equal in energy, whatever barrier lies between them. A vertical level keeps the atoms of its first charge, and has no attraction between electron and hole. Each method's edges are its own highest filled and lowest empty levels of the same cell with nothing added. They can be tail states, and they and the film's own traps can lie on the miscoordinated atoms that a fast quench leaves. U is the level at which a charge gains an electron less that at which it loses one. It is given only at sites where every carrier is on or beside the defect, and the spin on the Zr changes in both steps with no bond between anions made or broken, so its mean needn't be the difference of the mean levels. A carrier counts as spread if under about half of it lies in a sphere of 15 atoms' volume. So small a cell can't hold a shallow, hydrogen-like state. A state with no unpaired electron is spin-restricted. Each method has its own state of each charge, which is the lowest that it found, except that one with a spread carrier has to be 0.7 eV lower to count, and one with a carrier trapped elsewhere 0.5 eV. Charges that weren't tried can be lower, as the film itself can trap further carriers. A bond is any contact within 0.45 Å of the covalent radii's sum that no third atom bridges at over 80°. Formation energies have the Fermi level at the method's own valence edge, and exchange atoms with ω-Zr and Ge. They leave out what the glass itself gained, where undoing the defect shows a gain. If the Zr held all the change, its formal valence would be the charge plus 4. An atom's spin or share is that in its Voronoi cell.", "charges_tried": ["+1", "0", "−1"], "site": "4 of 6", "place_angstrom": [9.6, 11.22, 3.54], "bonds_of_the_Ge_that_was_there_in_r2scan": "O at 1.73, O at 1.75, O at 1.75, O at 1.76 Å", "the_host_cells_atoms_by_number_of_bonds_in_r2scan": {"Ge": {"4": 35, "5": 1}, "O": {"2": 71, "3": 1}}, "structure_before_relaxing_made_from_the_r2scan_host": {"lattice_angstrom": [[11.869, 0.055, -0.05], [0.055, 12.059, -0.165], [-0.05, -0.165, 12.231]], "positions_angstrom": {"Ge1": [2.55, 2.88, 2.69], "Ge2": [0.16, 8.13, 9.55], "Ge3": [2.22, 9.86, 6.77], "Ge4": [2.23, 8.12, 4.3], "Ge5": [9.19, 2.96, 6.04], "Ge6": [11.21, 7.44, 3.66], "Ge7": [11.16, 3.97, 8.07], "Ge8": [5.9, 1.23, 11.0], "Ge9": [8.82, 8.25, 9.52], "Ge10": [4.68, 5.85, 8.45], "Ge11": [6.89, 10.37, 10.67], "Ge12": [6.5, 4.24, 6.69], "Ge13": [1.86, 4.73, -0.04], "Ge14": [11.54, 9.73, 1.49], "Ge15": [11.7, 7.22, 0.14], "Ge16": [7.9, 3.45, 0.23], "Ge17": [6.11, 8.48, 0.77], "Ge18": [5.13, 2.55, 4.39], "Ge19": [2.1, 11.96, 1.6], "Ge20": [2.7, 9.53, 9.87], "Ge21": [6.92, 7.27, 6.94], "Ge22": [1.34, 5.29, 4.46], "Ge23": [8.05, 2.07, 3.3], "Ge24": [4.08, 11.91, 5.46], "Ge25": [1.48, 6.04, 7.77], "Ge26": [4.33, 10.14, 2.8], "Ge27": [8.66, 8.74, 4.87], "Ge28": [9.0, 0.45, 7.82], "Ge29": [2.97, 0.39, 11.22], "Ge30": [4.07, 6.73, 11.26], "Ge31": [6.05, 11.85, 8.08], "Ge32": [10.84, 10.35, 6.32], "Ge33": [8.56, 6.64, -0.04], "Ge34": [0.94, 2.29, 9.94], "Ge35": [9.85, 2.2, 10.27], "O36": [4.37, 1.22, 11.84], "O37": [3.28, 5.21, 11.53], "O38": [9.49, 7.68, 3.72], "O39": [2.87, 8.48, 5.87], "O40": [5.21, 7.05, 7.27], "O41": [9.08, 0.69, 3.06], "O42": [11.48, 9.03, -0.09], "O43": [8.48, 9.67, 10.5], "O44": [2.34, 1.27, 9.86], "O45": [1.59, 5.37, 6.18], "O46": [4.82, 11.51, 6.96], "O47": [8.25, 10.3, 4.19], "O48": [10.06, 11.11, 7.69], "O49": [2.01, 1.22, 2.9], "O50": [0.86, 10.82, 2.06], "O51": [10.17, 6.46, 0.57], "O52": [7.54, 5.65, 6.63], "O53": [7.71, 5.16, 0.26], "O54": [5.86, 9.32, 11.59], "O55": [7.14, 8.13, 5.43], "O56": [6.97, 11.96, 11.39], "O57": [2.97, 5.57, 8.55], "O58": [11.41, 1.43, 10.43], "O59": [11.81, 8.03, 2.08], "O60": [10.42, 8.44, 8.9], "O61": [5.25, 6.39, 10.01], "O62": [7.65, 2.96, 6.9], "O63": [6.16, 10.44, 9.09], "O64": [4.88, 11.04, 4.17], "O65": [0.99, 5.97, 0.82], "O66": [6.55, 1.58, 4.04], "O67": [5.6, 1.16, 9.27], "O68": [3.53, 10.83, 10.68], "O69": [0.2, 6.82, 10.7], "O70": [10.42, 4.11, 6.49], "O71": [7.63, 2.86, 1.83], "O72": [0.49, 8.37, 4.62], "O73": [2.22, 3.44, 1.09], "O74": [8.57, 6.8, 10.47], "O75": [0.52, 10.03, 7.06], "O76": [4.27, 3.02, 2.95], "O77": [3.05, 8.03, 10.7], "O78": [5.58, 4.02, 5.22], "O79": [4.06, 1.57, 5.38], "O80": [1.22, 7.71, 8.17], "O81": [4.9, 7.24, 0.55], "O82": [5.77, 9.34, 2.24], "O83": [9.91, 8.88, 6.08], "O84": [9.36, 2.65, 11.87], "O85": [0.59, 2.75, 8.27], "O86": [3.69, 11.22, 1.59], "O87": [1.74, 0.5, 0.17], "O88": [1.66, 3.67, 3.96], "O89": [2.48, 11.26, 5.71], "O90": [5.43, 4.32, 8.06], "O91": [10.85, 11.23, 4.78], "O92": [9.81, 1.43, 6.62], "O93": [7.74, 8.15, 8.17], "O94": [8.78, 1.07, 9.45], "O95": [2.99, 9.04, 3.05], "O96": [2.46, 6.46, 3.79], "O97": [8.94, 3.17, 4.34], "O98": [7.73, 7.87, 0.89], "O99": [10.05, 10.32, 2.1], "O100": [0.96, 9.63, 10.01], "O101": [9.92, 3.64, 9.26], "O102": [11.85, 5.51, 8.38], "O103": [7.47, 12.08, 7.09], "O104": [0.98, 3.76, 10.89], "O105": [3.17, 9.77, 8.22], "O106": [11.57, 5.76, 3.92], "O107": [6.6, 2.77, 11.36], "Zr108": [9.6, 11.22, 3.54]}}, "gap_in_hse06_ev": 5.14, "gap_in_r2scan_ev": 3.87, "levels": [{"charges": "+1/0", "above_valence_edge_in_hse06_ev": 0.19, "below_conduction_edge_in_hse06_ev": 4.95, "above_valence_edge_in_r2scan_ev": -0.42, "notes_on_hse06": ["Here the spin changes on the atoms beside the Zr, and hardly on the Zr itself."]}, {"charges": "0/−1", "above_valence_edge_in_hse06_ev": 5.08, "below_conduction_edge_in_hse06_ev": 0.06, "above_valence_edge_in_r2scan_ev": 4.03, "notes_on_hse06": ["Here a carrier lies mainly on the film's atoms beyond the defect's first neighbours at charge −1, in a trap that the film has anyway or that the defect made."]}], "vertical_levels": [{"from_charge": "+1", "to_charge": "0", "above_valence_edge_in_hse06_ev": 1.98, "below_conduction_edge_in_hse06_ev": 3.16}], "states_in_hse06": [{"charge": "+1", "unpaired_electrons": 1, "carriers": "on or beside the defect", "lowest_of_the_charges_tried_at_fermi_levels": "below 0.19 eV", "formation_energy_in_r2scan_ev": -4.4, "correction_included_in_hse06_ev": 0.37, "bonds_of_the_added_Zr": "O at 1.92, O at 1.92, O at 1.92, O at 2.18, O at 2.62 Å", "atoms_with_most_spin": [{"atom": "O91", "spin": 0.89, "from_the_added_atom_angstrom": 2.2, "bonds": "Ge at 1.88, Zr at 2.18 Å"}], "other_minima": [{"uncorrected_energy_over_this_in_hse06_ev": -0.31, "unpaired_electrons": 1, "carriers": "some trapped elsewhere in the film"}], "unpaired_electrons_tried_in_either_method": [1], "starts": {"HSE06": 4, "r²SCAN": 10}, "largest_force_ev_per_angstrom": 0.014, "relaxed_positions_of_atoms_that_moved_over_0.15_angstrom": {"Ge1": [2.25, 2.94, 2.71], "Ge3": [2.31, 9.75, 6.82], "Ge5": [9.11, 2.91, 5.83], "Ge6": [11.17, 7.61, 3.74], "Ge8": [5.77, 1.29, 11.1], "Ge9": [8.88, 8.5, 9.37], "Ge15": [11.63, 7.19, 0.0], "Ge16": [7.72, 3.68, 0.01], "Ge18": [4.94, 2.68, 4.33], "Ge23": [7.87, 2.56, 3.05], "Ge26": [4.48, 10.18, 2.95], "Ge28": [8.83, 0.42, 7.5], "Ge29": [2.86, 0.24, 11.28], "Ge31": [5.93, 11.99, 8.15], "Ge32": [10.94, 10.15, 6.58], "Ge33": [8.56, 6.77, -0.23], "Ge35": [9.75, 2.25, 10.1], "O36": [4.22, 1.11, 11.87], "O37": [3.35, 5.16, 11.71], "O38": [9.45, 7.9, 3.65], "O41": [8.83, 1.13, 2.82], "O43": [8.5, 9.93, 10.31], "O44": [2.17, 1.08, 9.92], "O45": [1.85, 5.32, 6.12], "O46": [4.54, 11.9, 7.17], "O47": [8.35, 10.46, 4.41], "O49": [1.77, 1.26, 2.92], "O50": [1.11, 10.56, 2.12], "O53": [7.62, 5.34, -0.42], "O58": [11.28, 1.52, 10.52], "O60": [10.5, 8.69, 8.73], "O63": [6.05, 10.57, 9.13], "O64": [5.03, 10.92, 4.43], "O65": [0.96, 6.01, 0.65], "O66": [6.35, 1.93, 3.61], "O67": [5.68, 1.32, 9.35], "O69": [-0.02, 6.82, 10.54], "O70": [10.54, 3.69, 6.37], "O71": [7.79, 3.66, 1.74], "O72": [0.5, 8.66, 4.53], "O73": [1.98, 3.39, 1.06], "O74": [8.73, 7.1, 10.35], "O75": [0.63, 10.0, 7.28], "O76": [3.91, 3.31, 3.08], "O79": [3.97, 1.5, 5.17], "O82": [5.9, 9.49, 2.22], "O84": [8.98, 2.57, 11.61], "O85": [0.54, 2.59, 8.28], "O86": [3.78, 11.43, 1.93], "O87": [1.69, 0.33, 0.28], "O88": [1.21, 3.77, 3.83], "O89": [2.53, 11.09, 5.69], "O91": [11.14, 11.28, 5.09], "O92": [9.39, 1.12, 5.92], "O93": [7.8, 8.29, 8.03], "O94": [8.81, 1.23, 9.03], "O95": [3.24, 8.97, 3.12], "O96": [2.21, 6.53, 3.68], "O97": [8.72, 3.49, 4.27], "O99": [10.33, 10.56, 2.23], "O102": [11.89, 5.43, 8.12], "O103": [7.26, 12.02, 7.01], "O104": [1.11, 3.76, 10.75], "O105": [3.28, 9.62, 8.25], "O106": [11.43, 6.01, 4.34], "O107": [6.19, 2.85, 11.67], "Zr108": [9.59, 11.68, 3.61]}}, {"charge": "0", "unpaired_electrons": 0, "lowest_of_the_charges_tried_at_fermi_levels": "above 0.19 eV and below 5.08 eV", "formation_energy_in_r2scan_ev": -4.82, "bonds_of_the_added_Zr": "O at 1.93, O at 1.95, O at 1.95, O at 1.96 Å", "unpaired_electrons_tried_in_either_method": [0], "starts": {"HSE06": 2, "r²SCAN": 10}, "largest_force_ev_per_angstrom": 0.021, "relaxed_positions_of_atoms_that_moved_over_0.15_angstrom": {"Ge1": [2.36, 2.83, 2.67], "Ge2": [0.15, 8.1, 9.39], "Ge3": [2.28, 9.72, 6.77], "Ge8": [5.8, 1.23, 11.12], "Ge9": [8.83, 8.42, 9.39], "Ge14": [11.67, 9.6, 1.43], "Ge15": [11.7, 7.11, -0.05], "Ge16": [7.74, 3.61, 0.18], "Ge18": [5.01, 2.6, 4.32], "Ge19": [2.14, 11.83, 1.72], "Ge20": [2.74, 9.38, 9.85], "Ge23": [7.98, 2.51, 3.2], "Ge26": [4.49, 10.1, 2.94], "Ge29": [2.87, 0.18, 11.25], "Ge33": [8.57, 6.69, -0.22], "Ge34": [0.87, 2.15, 9.98], "O36": [4.22, 1.08, 11.84], "O37": [3.4, 5.13, 11.68], "O41": [9.01, 1.17, 2.91], "O42": [11.72, 8.9, -0.15], "O43": [8.49, 9.84, 10.36], "O44": [2.16, 1.01, 9.89], "O45": [1.75, 5.25, 6.15], "O46": [4.7, 11.87, 7.12], "O48": [10.2, 11.25, 7.66], "O49": [1.84, 1.17, 2.89], "O50": [1.09, 10.52, 2.14], "O51": [10.16, 6.4, 0.39], "O53": [7.63, 5.26, -0.3], "O58": [11.33, 1.5, 10.7], "O60": [10.44, 8.57, 8.78], "O63": [6.05, 10.54, 9.16], "O64": [5.05, 10.87, 4.4], "O65": [0.99, 5.91, 0.64], "O66": [6.47, 1.83, 3.77], "O67": [5.73, 1.28, 9.38], "O68": [3.51, 10.66, 10.72], "O69": [0.07, 6.75, 10.5], "O70": [10.34, 4.02, 6.6], "O71": [7.72, 3.61, 1.9], "O73": [2.04, 3.32, 1.05], "O74": [8.63, 7.0, 10.35], "O76": [4.05, 3.13, 2.96], "O78": [5.42, 4.0, 5.28], "O79": [4.0, 1.46, 5.16], "O80": [1.17, 7.62, 8.02], "O82": [5.92, 9.4, 2.24], "O84": [9.06, 2.53, 11.86], "O85": [0.39, 2.5, 8.33], "O86": [3.8, 11.31, 1.88], "O87": [1.71, 0.23, 0.26], "O88": [1.4, 3.64, 3.87], "O89": [2.58, 11.1, 5.7], "O91": [11.0, 11.24, 4.82], "O92": [9.57, 1.37, 6.33], "O94": [8.83, 1.16, 9.31], "O95": [3.24, 8.89, 3.09], "O97": [8.73, 3.5, 4.43], "O99": [10.25, 10.48, 1.83], "O100": [1.01, 9.53, 9.91], "O101": [9.96, 3.71, 9.43], "O102": [11.95, 5.36, 8.32], "O104": [1.2, 3.69, 10.72], "O105": [3.26, 9.6, 8.2], "O106": [11.5, 5.82, 4.13], "O107": [6.25, 2.77, 11.74], "Zr108": [9.69, 11.5, 3.39]}}, {"charge": "−1", "unpaired_electrons": 1, "carriers": "some trapped elsewhere in the film", "lowest_of_the_charges_tried_at_fermi_levels": "above 5.08 eV", "formation_energy_in_r2scan_ev": -0.79, "correction_included_in_hse06_ev": 0.2, "bonds_of_the_added_Zr": "O at 1.95, O at 2.01, O at 2.02, O at 2.04, O at 2.15 Å", "atoms_with_most_spin": [{"atom": "Ge28", "spin": 0.47, "from_the_added_atom_angstrom": 4.1, "bonds": "O at 1.75, O at 1.76, O at 1.83 Å"}, {"atom": "O94", "spin": 0.14, "from_the_added_atom_angstrom": 6.0, "bonds": "Ge at 1.74, Ge at 1.83 Å"}, {"atom": "O92", "spin": 0.1, "from_the_added_atom_angstrom": 2.1, "bonds": "Ge at 1.72, Zr at 2.15 Å"}], "other_minima": [{"uncorrected_energy_over_this_in_hse06_ev": 0.71, "unpaired_electrons": 1, "carriers": "some spread over the cell"}], "unpaired_electrons_tried_in_either_method": [1], "starts": {"HSE06": 2, "r²SCAN": 10}, "largest_force_ev_per_angstrom": 0.028, "relaxed_positions_of_atoms_that_moved_over_0.15_angstrom": {"Ge1": [2.34, 2.84, 2.7], "Ge5": [9.05, 2.8, 5.65], "Ge7": [11.02, 3.8, 7.96], "Ge8": [5.88, 1.27, 10.8], "Ge16": [7.65, 3.65, 0.05], "Ge23": [7.81, 2.41, 3.02], "Ge25": [1.48, 5.86, 7.77], "Ge27": [8.68, 8.97, 5.07], "Ge28": [9.16, 0.68, 7.84], "Ge31": [6.23, 11.74, 8.02], "Ge32": [11.04, 10.51, 6.4], "Ge35": [9.77, 2.28, 10.37], "O36": [4.34, 1.27, 11.62], "O37": [3.35, 5.21, 11.76], "O38": [9.54, 7.87, 3.99], "O41": [8.86, 1.13, 2.61], "O42": [11.36, 8.93, -0.12], "O44": [2.19, 1.18, 9.81], "O45": [1.75, 5.35, 6.13], "O46": [5.13, 11.35, 6.79], "O47": [8.27, 10.44, 4.28], "O48": [10.58, 11.64, 7.65], "O49": [1.85, 1.16, 2.86], "O50": [1.03, 10.57, 1.83], "O53": [7.49, 5.36, -0.04], "O57": [2.98, 5.4, 8.56], "O58": [11.36, 1.65, 10.72], "O59": [11.63, 8.06, 2.11], "O62": [7.64, 2.89, 6.73], "O66": [6.41, 1.76, 3.86], "O67": [5.69, 1.11, 9.08], "O70": [10.39, 3.68, 6.35], "O71": [7.16, 3.27, 1.67], "O73": [2.05, 3.41, 1.1], "O74": [8.71, 6.93, 10.48], "O75": [0.63, 9.82, 7.14], "O76": [4.03, 3.07, 3.05], "O80": [1.26, 7.52, 8.21], "O83": [9.82, 9.22, 6.37], "O84": [9.19, 2.87, 11.9], "O85": [0.44, 2.59, 8.3], "O88": [1.39, 3.67, 3.9], "O89": [2.57, 11.28, 5.9], "O91": [11.14, 11.11, 4.79], "O92": [9.35, 1.12, 5.42], "O94": [8.83, 1.04, 9.6], "O97": [8.6, 3.54, 4.13], "O99": [10.17, 10.66, 2.04], "O102": [11.76, 5.35, 8.14], "O103": [7.8, 11.76, 7.3], "O104": [1.19, 3.83, 10.75], "O105": [3.27, 9.63, 8.26], "O106": [11.52, 5.87, 4.06], "O107": [6.51, 2.85, 11.09], "Zr108": [9.59, 11.74, 3.67]}}]}